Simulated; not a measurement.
{"formula": "SrCl2", "space_group": "Fm-3m", "property": "relaxed structure and ground state", "method": {"name": "MS2", "program": "VASP 6.6.1", "in_general": "The crystal is relaxed with density functional theory in VASP, a plane-wave PAW code, using MS2, a meta-GGA functional, with spin. DFT starts from a learned potential's guess (PET-MAD or PET-OMat) where that lies near the starting structure, and from the starting structure too where the guess goes far. A few collinear magnetic orders are tried wherever a moment survives, and the relaxation keeps the starting symmetry unless such an order lowers it. All this is at 0 K, for perfectly ordered crystals, without zero-point energy, spin–orbit coupling, a Hubbard U or long-range dispersion forces. VASP gives the energies, forces and stresses, and our own optimiser moves the atoms and the cell, with the stress corrected for the finite cutoff. In our tests, runs on one structure settled in states up to 0.17 eV per atom apart, and volumes were up to 8% too small."}, "values": {"volume_Å3_per_atom": 28.33, "density_g_per_cm3": 3.1, "formation_energy_eV_per_atom": -2.658, "band_gap_eV": 5.92, "least_direct_gap_eV": 6.01, "magnetic_order": "none"}, "structure": {"cell": {"a": 6.979}, "sites": [["Sr", "4a", 0, 0, 0], ["Cl", "8c", 0.25, 0.25, 0.25]], "relaxed_in": "MS2", "starting_structure": "a measured one from the Crystallography Open Database", "before_relaxation": {"space_group": "Fm-3m", "cell": {"a": 6.971}, "sites": [["Sr", "4a", 0, 0, 0], ["Cl", "8c", 0.25, 0.25, 0.25]]}}, "measured": ["Measured at an unlisted temperature: a = 6.971 Å (Brauer and Müller, Zeitschrift für anorganische und allgemeine Chemie 295, 218, 1958; COD 1541509). The relaxed volume is 0.3% larger."], "notes_on_the_results": {"notes": ["Relaxed SrCl₂: space group Fm-3m, 3 atoms in the primitive cell, 28.33 Å³ per atom, 3.10 g/cm³", "Neighbours: Sr has 8 Cl at 3.02 Å [SrCl₈ cube]. Cl has 4 Sr at 3.02 Å.", "Formation energy: −2.658 eV per atom, from fcc Sr (space group Fm-3m) and Cl₂ molecules.", "Magnetism: no moments survive from a start with parallel spins.", "Band gap (MS2): 5.92 eV, indirect, from X to Γ. The least direct gap is 6.01 eV, at X."]}, "run_times": {"this_calculation": ["VASP, MS2 single point, 2 runs (3 atoms): 26 s (4×4×4 k-mesh, spin-polarised, light settings) and 56 s (6×6×6 k-mesh) on 4 vCPUs.", "The learned potential PET-OMat, finite-difference Hessian to precondition DFT's relaxation (3 atoms): 8 s on 4 vCPUs (AMD EPYC).", "VASP, MS2 relaxation (3 atoms, 4×4×4 k-mesh, 3 steps): 45 s on 4 vCPUs (Intel Xeon).", "VASP, MS2 single point with band energies (3 atoms, 5×5×5 k-mesh, bands at 65 k-points): 59 s on 4 vCPUs (Intel Xeon).", "Together these used 13 vCPU-minutes."]}}